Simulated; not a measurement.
{"formula": "ScCrC2", "space_group": "P6_3/mmc", "property": "altermagnetism and spin splitting", "method": {"name": "r²SCAN", "program": "dft", "known_error": "Its classing of a given order agreed with a second analysis for all 137 antiferromagnets in our tests, so it is as sure as the calculated order and structure."}, "notes": ["The remaining notes are on the crystal's structure and ground state.", "r²SCAN puts the magnetic metals Cr, Fe and Co too low in energy beside many of their compounds, so one that has been made can seem unstable, most of all where that element is among its competing phases.", "r²SCAN can give a metal moments that are too large, or that the real one lacks, and can choose the wrong order."], "structure": {"cell": {"a": 3.266, "c": 9.005}, "sites": [["Sc", "2a", 0, 0, 0], ["Cr", "2c", "1/3", "2/3", 0.25], ["C", "4f", "1/3", "2/3", 0.6652]], "relaxed_in": "r²SCAN", "starting_structure": "a calculated one from the Materials Project"}, "values": {"is_altermagnet": false, "largest_spin_moment_within_a_sphere_μB": 1.2}, "ground_state": {"method": "r²SCAN", "program": "dft", "energy_above_hull_meV_per_atom": 1, "magnetic_order": "antiferromagnetic"}, "notes_on_the_results": {"notes": ["In the calculated order, spins are opposed in 2/3 of the Cr–Cr pairs at 3.27 Å. The real crystal's pattern can be another.", "It isn't an altermagnet, since a translation takes one spin's atoms to the other's, which makes the two spins' bands the same at every k-point. None of the orders that were searched is one."]}}